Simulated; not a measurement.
{"formula": "Rb2YPuO6", "space_group": "Fm-3m", "property": "altermagnetism and spin splitting", "method": {"name": "r²SCAN+U (U = 1 eV on Pu)", "program": "dft", "known_error": "Its classing of a given order agreed with a second analysis for all 137 antiferromagnets in our tests, so it is as sure as the calculated order and structure."}, "notes": ["In the calculated order, spins are opposed in half of the Pu–Pu pairs at 6.06 Å and in all at 8.57 Å. The real crystal's pattern can be another.", "The values leave out spin–orbit coupling.", "The remaining notes are on the crystal's structure and ground state.", "The moments on plutonium are the spins alone, without the orbital moment, which opposes the spin and is usually as large or larger. The real moments on plutonium, and their order, may be quite different, or they may vanish.", "With spin–orbit coupling a gap in r²SCAN+U is usually too narrow, so it needn't be nearer the real one than the gap without.", "r²SCAN+U can choose the wrong magnetic order, or give one to a crystal that really has none."], "structure": {"cell": {"a": 8.567}, "sites": [["Rb", "8c", 0.25, 0.25, 0.25], ["Y", "4a", 0, 0, 0], ["Pu", "4b", 0.5, 0.5, 0.5], ["O", "24e", 0.2652, 0, 0]], "relaxed_in": "r²SCAN+U (U = 1 eV on Pu)", "starting_structure": "a calculated one from the Alexandria database"}, "values": {"is_altermagnet": false, "largest_spin_moment_within_a_sphere_μB": 1.27}, "ground_state": {"method": "r²SCAN+U", "program": "dft", "energy_above_hull_meV_per_atom": 12, "magnetic_order": "antiferromagnetic"}, "notes_on_the_results": {"notes": ["It isn't an altermagnet, since a translation takes one spin's atoms to the other's, which makes the two spins' bands the same at every k-point. None of the orders that were searched is one."]}}